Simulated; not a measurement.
{"formula": "Na2Ba4Mo2O11", "space_group": "Amm2", "property": "electric field gradients and quadrupole couplings", "method": {"name": "r²SCAN", "program": "dft", "known_error": "In our tests on 74 crystals, 83 quadrupole couplings of various elements lay typically 10% from the measured ones, and within 25% four times in five, though small ones can be far off."}, "notes": ["The gradients are for atoms at rest. Vzz is the tensor's principal value of largest size. A coupling is the size of eQVzz/h, for the isotope's tabulated quadrupole moment Q (Stone, IAEA, INDC(NDS)-0833, 2021). A site's number counts its element's sites in the structure's order.", "The remaining notes are on the crystal's structure and ground state.", "In a wide-gap oxide of Ti, V, Nb, Ta, Mo or W, the gap in r²SCAN is typically 0 to 15% below the measured edge of absorption, by our tests."], "caution": "Some of these results are doubtful; see the notes after them.", "values": {"sites": {"Na1": {"Vzz_1e21_V_per_m2": 0.96, "asymmetry": 0.46, "Vzz_axis": "along a (towards a neighbouring O)", "isotope": "23Na", "quadrupole_coupling_size_MHz": 2.42, "highest_NQR_line_MHz": 1.25}, "Na2": {"Vzz_1e21_V_per_m2": -1.7, "asymmetry": 0.16, "Vzz_axis": "along a (towards a neighbouring O)", "isotope": "23Na", "quadrupole_coupling_size_MHz": 4.28, "highest_NQR_line_MHz": 2.15}, "Ba": {"Vzz_1e21_V_per_m2": -7.33, "asymmetry": 0.75, "isotope": "137Ba", "quadrupole_coupling_size_MHz": 41.8, "highest_NQR_line_MHz": 22.8}, "Mo1": {"Vzz_1e21_V_per_m2": 6.18, "asymmetry": 0.41, "isotope": "95Mo", "quadrupole_coupling_size_MHz": 3.29, "highest_NQR_line_MHz": 0.957}, "Mo2": {"Vzz_1e21_V_per_m2": -13.6, "asymmetry": 0.68, "isotope": "95Mo", "quadrupole_coupling_size_MHz": 7.24, "highest_NQR_line_MHz": 2.02}, "O1": {"Vzz_1e21_V_per_m2": 1.24, "asymmetry": 0.55, "isotope": "17O", "quadrupole_coupling_size_MHz": 0.771, "highest_NQR_line_MHz": 0.22}, "O2": {"Vzz_1e21_V_per_m2": -1.38, "asymmetry": 0.82, "isotope": "17O", "quadrupole_coupling_size_MHz": 0.855, "highest_NQR_line_MHz": 0.233}, "O3": {"Vzz_1e21_V_per_m2": 2.49, "asymmetry": 0.58, "isotope": "17O", "quadrupole_coupling_size_MHz": 1.54, "highest_NQR_line_MHz": 0.437}, "O4": {"Vzz_1e21_V_per_m2": 1.06, "asymmetry": 0.28, "isotope": "17O", "quadrupole_coupling_size_MHz": 0.655, "highest_NQR_line_MHz": 0.194}, "O5": {"Vzz_1e21_V_per_m2": -2.44, "asymmetry": 0.96, "isotope": "17O", "quadrupole_coupling_size_MHz": 1.51, "highest_NQR_line_MHz": 0.402}, "O6": {"Vzz_1e21_V_per_m2": -1.29, "asymmetry": 0.02, "isotope": "17O", "quadrupole_coupling_size_MHz": 0.798, "highest_NQR_line_MHz": 0.239}, "O7": {"Vzz_1e21_V_per_m2": -4.34, "asymmetry": 0.66, "isotope": "17O", "quadrupole_coupling_size_MHz": 2.69, "highest_NQR_line_MHz": 0.753}}}, "structure": {"cell": {"a": 8.526, "b": 8.273, "c": 8.37}, "sites": [["Na", "2a", 0, 0, 0], ["Na", "2b", 0.5, 0, 0.4697], ["Ba", "8f", 0.2226, 0.2462, 0.2555], ["Mo", "2a", 0, 0, 0.5063], ["Mo", "2b", 0.5, 0, 0.9904], ["O", "2a", 0, 0, 0.273], ["O", "2a", 0, 0, 0.7309], ["O", "2b", 0.5, 0, 0.2043], ["O", "4c", 0.2294, 0, 0.5075], ["O", "4c", 0.2777, 0, 0.9747], ["O", "4d", 0, 0.23, 0.498], ["O", "4e", 0.5, 0.2004, 0.8932]], "relaxed_in": "r²SCAN", "starting_structure": "a guess, made by putting other elements into another crystal's structure, and relaxing or resizing it with learned potentials"}, "ground_state": {"method": "r²SCAN", "program": "dft", "energy_above_hull_meV_per_atom": 0, "magnetic_order": "none"}, "notes_on_the_results": {"notes": ["Where the asymmetry is near 1, Vzz's sign and axis say little."]}, "run_times": {"this_property": ["r²SCAN single point with electric field gradients (19 atoms, 150 k-points): 42 s on 4 vCPUs (Intel Xeon)."]}}